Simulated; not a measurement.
{"film": "amorphous In–Ga–Zn oxide (In:Ga:Zn = 3:1:2)", "defect": "an oxygen vacancy", "series": "Oxygen vacancies in amorphous In–Ga–Zn oxide (In:Ga:Zn = 3:1:2), from site to site", "method": "Plane-wave PAW DFT in our DFT code, at the one k-point (¼, ¼, ¼) and at the film's own fixed lattice. r²SCAN found the structures, with the middle of a smooth cutoff at 330 eV in the searches and then at 540 eV. HSE06, DD-PBE0 and HISS are single points at those structures, at 510 eV. DD-PBE0 has 1/ε∞ = 0.26 of exact exchange, by the film's calculated ε∞, and HISS is a double range-separated hybrid. An even number of electrons was relaxed without spin, and then tested for a lower magnetic state in r²SCAN, but in the hybrids only at saddles with a narrow gap. \"HSE06, relaxed\" is no single point, but has each structure converged again in HSE06. At each charge DFT relaxed starting structures about the site, and for a full shell that stayed there a learned potential proposed more. The lowest form at the site was taken, which needn't be the lowest in the cell. Where hops were searched, it then settled, step by step, into any lower minimum that it reaches with its electrons kept, either over less than 0.2 eV or, if that minimum is no hop away, by a way no higher than its lowest hop. Values are for the settled form unless they say otherwise. A vacancy lies at that O site of the perfect film which is left over when all O are matched to those by the least movement, so it can move while trapped electrons stay on some of the same metals. An ionised one often settles at another site, and its main level then includes that move. Annealing, which wasn't done, would let an ionised one find lower sites and the glass close up further about it, and so raise its levels. A formation energy has the Fermi level at the conduction edge, counts O from ½O₂ and H from ½H₂ at rest, and has Kumagai and Oba's correction for a charge's images. A level (q/q′) is the Fermi level at which those charges tie. Levels are counted from the same method's conduction edge in the perfect cell, with its atoms at rest, so a negative one is in the gap and a positive one in the band. That edge is at Γ, from a 2×2×2 mesh. Electrons that spread over more than a quarter of the atoms are the band's, and give no value. Atoms' shares and charges, lengths and harmonic wavenumbers are r²SCAN's. A free energy adds the ideal gas and three modes for each atom that comes or goes, and no other change in the film's vibrations or edges. To see whether the glass itself had relaxed, each full shell's form was undone, with any missing O put back in the best of up to 25 holes. A form one hop away wasn't, and may include such a gain. It's the end of one of the lowest few hops, and others may end lower. In, Ga and Zn count as bonded to O within 2.65, 2.35 and 2.5 Å, and to H within 2.45, 2.2 and 2.25. A bond to O is broken or made if it passes that by 0.15 Å on both sides. Coordinates are in Å from the O, the vacant site, the H or the middle of two H.", "film's_making": "The film is modelled by 7 cubic, periodic and stoichiometric cells of 168 atoms, with no surface and no hydrogen of their own. A learned potential cooled each from a melt, at 10 K/ps from 1,900 to 700 K, at no pressure. 1 more of this film's cells was dropped for beginning to crystallise. r²SCAN relaxed the cells to zero pressure, though a cube keeps a shear stress of about 1 GPa, and aged them: it put a vacancy (neutral, and +2) or a proton at each O, or a hydride beside each metal atom, relaxed, undid that and relaxed again, and kept any form that was over 0.04 eV lower with no O–O or metal–metal bond. A wider search can still find lower ones. A sputtered or ALD film isn't made so, and its structure may differ.", "known_errors": "At 34 sites r²SCAN's search was repeated with twice the effort and another seed. Of their 60 forms, 49 kept their energy within 0.05 eV. Seven came out lower, by up to 0.4 eV (about 30% of r²SCAN's gap), and four higher, by up to 0.75. Forms in five compositions were relaxed again in cells eight times as large, in r²SCAN at the lower cutoff and with no new search. Some bare vacancies then gave their electrons to the band, and fell by 0.4 to 1.5 eV (30% of r²SCAN's gap or more), so the small cell can hold forms that a film wouldn't. They were all three neutral ones whose filled level lay within 0.3 eV of the conduction edge, three of 13 from there to 0.7, and seven of nine at +1 within 0.6, but none of 13 deeper forms. With electrons kept at the defect, 39 levels moved by 0.05 eV (root mean square; 4% of that gap), and 81 formation energies by 0.06, but 20 others, in which more than five atoms move over 0.5 Å, by 0.18 (15%). At the same structures, 16 r²SCAN levels differed in VASP by 0.04 eV, and 40 formation energies by 0.07 (root mean squares; 3 and 5% of the gap). From each method's conduction edge, 29 levels lay on average 0.57 eV higher in r²SCAN than in the RPA with G₀W₀'s edge, and 0.40 higher in HSE06 (19 and 14% of G₀W₀'s gap). DD-PBE0's and HISS's differed from the RPA's by 2 and 5% of it (root mean squares), though their gaps are 17% wider. Where the ionised vacancy barely stays at its site, how far it settles depends on the search. ", "lab_check": "We found no measured thermodynamic level or formation energy of this defect in an amorphous film, so those and their trends with composition are unchecked. In crystalline ZnO, each method makes the vacancy deep, with no stable +1 charge, as is observed. Its filled level's depth there was 32% (1.0 eV) less than its absorption peak's energy in HSE06, which misses our bar of 0.8 eV, and 9 to 11% less in DD-PBE0 and HISS. With no bar set, 53 neutral vacancies' filled levels in amorphous InGaZnO₄ were compared with the mean optical depths of states in two sorts of transistor, which were put down to vacancies only by comparison with DFT. On average HSE06's were 17 and 31% too shallow, DD-PBE0's 36 and 13% too deep, and HISS's within 15%. HSE06's gap of amorphous InGaZnO₄ is 21% under measured ones, and DD-PBE0's and HISS's are 8 to 9% over.", "cell": {"atoms": "In36 Ga12 Zn24 O96", "side_Å": 13.04, "film's_density_g/cm³": 6.19}, "site": "cell 3, site 132 (InGaZn2), an O that was chosen at random, apart from its cell's others, but its defect then led to a lower form of the cell, in which it needn't be a typical one", "that_O_in_the_perfect_film": {"its_metals_(and_how_many_O_each_has)": "Ga at 1.90 Å (4 O), Zn at 2.00 Å (4 O), Zn at 2.08 Å (4 O), In at 2.35 Å (6 O)", "Bader_charge_e": -1.32, "electron's_potential_energy_over_the_mean_at_O_eV": -0.21, "atoms_within_3.5_Å_xyz": "O 0.00 0.00 0.00; Ga 1.74 0.48 -0.59; Zn -0.35 1.73 0.94; Zn 0.08 -1.56 -1.37; In -1.70 -0.86 1.37; O 1.51 -0.50 -2.18; O 2.75 0.59 0.89; O -1.03 0.90 2.62; O -2.95 0.25 0.12; O -1.36 2.70 -0.51; O 0.50 -3.12 -0.17; O -0.38 -1.86 2.68; O 2.12 2.14 -1.41; In -2.62 1.30 -1.64"}, "cell's_gap_eV": {"r²SCAN": 1.11, "HSE06": 2.18, "DD-PBE0": 2.97, "HISS": 3.08, "HSE06, relaxed": 2.24}, "calculated_static_permittivity_in_the_correction": 13.9, "charges": [{"charge": "+2", "starting_structures": "29, of which 6 went to another place or bonding", "film's_change": {"furthest_move": "O by 1.07 Å", "move_over_0.5_Å": "3 O, 1 Ga and 2 Zn", "bonds_broken": "4 Zn–O", "bonds_made": "1 Ga–O and 2 Zn–O"}, "atoms_within_3.5_Å_xyz": "Zn 0.19 1.63 1.08; O 1.78 0.42 0.87; Zn 0.42 -1.76 -1.46; O 1.51 -0.39 -2.08; In -1.92 -0.86 1.52; Ga 2.38 0.71 -0.84; O -1.14 2.52 -0.32; O -0.96 0.87 2.54; O -2.97 0.23 0.14; O 0.47 -3.13 -0.13; O -0.48 -1.86 2.68; In -2.60 1.36 -1.57; O 2.07 2.51 -1.22", "formation_energy_eV": {"r²SCAN": 2.88, "HSE06": 3.13, "DD-PBE0": 3.85, "HISS": 4.28, "HSE06, relaxed": 3.17}, "of_which_the_images'_correction_in_r²SCAN_eV": 0.33, "a_lower_form_one_hop_away": {"hop": "the vacancy moves", "barrier_in_r²SCAN_eV": 0.81, "formation_energy_eV": {"r²SCAN": 2.23, "HSE06": 2.43, "DD-PBE0": 3.13, "HISS": 3.41, "HSE06, relaxed": 2.48}}}, {"charge": "+1", "starting_structures": "4, of which 3 gave electrons to the conduction band", "trapped_electrons": {"of_the_highest_filled_level": "Ga with 3 O has 20% (and gains 0.40 e), Zn with 3 O has 18% (and gains 0.25 e)", "closest_of_those_metals": "Ga–Zn at 2.68 Å, against 2.88 in the perfect film"}, "film's_change": {"furthest_move": "Zn by 0.34 Å", "bonds_broken": "1 Zn–O"}, "trapped_electrons'_Kohn–Sham_level_eV": {"r²SCAN": -0.77, "HSE06": -1.41, "DD-PBE0": -2.16, "HISS": -2.06, "HSE06, relaxed": -1.34}, "formation_energy_eV": {"r²SCAN": 4.0, "HSE06": 4.05, "DD-PBE0": 4.42, "HISS": 4.76, "HSE06, relaxed": 4.07}, "of_which_the_images'_correction_in_r²SCAN_eV": 0.11}, {"charge": "0", "starting_structures": "31, of which 9 gave electrons to the conduction band", "trapped_electrons": {"of_the_highest_filled_level": "Ga with 3 O has 19% (and gains 0.65 e), Zn with 3 O has 17% (and gains 0.41 e)", "closest_of_those_metals": "Ga–Zn at 2.42 Å, against 2.88 in the perfect film"}, "film's_change": {"furthest_move": "Zn by 0.32 Å"}, "atoms_within_3.5_Å_xyz": "Ga 1.56 0.65 -0.49; Zn -0.22 1.65 0.81; Zn 0.23 -1.79 -1.54; In -1.84 -0.89 1.47; O 1.41 -0.46 -2.07; O -2.80 0.18 0.02; O -1.00 0.90 2.53; O 2.82 0.49 0.80; O -1.39 2.70 -0.52; O 0.47 -3.14 -0.17; O -0.40 -1.85 2.65; In -2.61 1.33 -1.70; O 2.26 2.18 -1.49", "trapped_electrons'_Kohn–Sham_level_eV": {"r²SCAN": -0.51, "HSE06": -1.08, "DD-PBE0": -1.8, "HISS": -1.58, "HSE06, relaxed": -1.12}, "formation_energy_eV": {"r²SCAN": 3.72, "HSE06": 3.54, "DD-PBE0": 3.57, "HISS": 3.92, "HSE06, relaxed": 3.54}}], "level_(+2/0)_from_the_conduction_edge_eV": {"r²SCAN": 0.42, "HSE06": 0.21, "DD-PBE0": -0.14, "HISS": -0.18, "HSE06, relaxed": 0.18}, "that_level_with_the_lower_forms_one_hop_away_eV": {"r²SCAN": 0.75, "HSE06": 0.56, "DD-PBE0": 0.22, "HISS": 0.25, "HSE06, relaxed": 0.53}, "stable_charge_at_the_conduction_edge,_before_any_hop": {"r²SCAN": "+2", "HSE06": "+2", "DD-PBE0": "0", "HISS": "0", "HSE06, relaxed": "+2"}, "those_methods_agree_on_it": false, "levels_with_every_charge_at_the_chosen_site_eV": {"(+2/+1)": {"r²SCAN": 1.12, "HSE06": 0.92, "DD-PBE0": 0.57, "HISS": 0.49, "HSE06, relaxed": 0.9}, "(+1/0)": {"r²SCAN": -0.28, "HSE06": -0.5, "DD-PBE0": -0.85, "HISS": -0.85, "HSE06, relaxed": -0.53}}, "correlation_energy_U_there,_the_second_electron's_level_less_the_first's_eV": {"r²SCAN": -1.4, "HSE06": -1.42, "DD-PBE0": -1.42, "HISS": -1.33, "HSE06, relaxed": -1.43}, "notes": ["Adding this defect and undoing it lowered the cell by 0.06 eV in r²SCAN, so the search began again from the lower cell, in which the chosen O may have moved, and all values are counted from that.", "At charge 0, r²SCAN's search found a way under 0.2 eV high on which it gives electrons to the conduction band.", "In DD-PBE0 and HISS, the other charge is the stable one after that hop."], "note_on_the_runs": "A run of rough relaxations has up to four, with the time of all and the steps of the longest.", "run_times": ["rough r²SCAN relaxations of a search, in our DFT code, 55 runs (167 to 168 atoms): 45 to 741 s each on 8 vCPUs (AMD EPYC, Intel Xeon).", "relaxations with a learned potential, and not DFT, 4 runs (167 atoms): 3 to 8 s each on one shared H100.", "r²SCAN relaxation and single point, in our DFT code, 6 runs (167 to 168 atoms): 203 to 330 s each on 8 vCPUs (AMD EPYC).", "single points in HSE06, DD-PBE0, HISS, with the search for lower states, in our DFT code, 4 runs (167 to 168 atoms): 44 to 163 s each on one H200.", "HSE06 relaxation and single point, in our DFT code, 4 runs (167 to 168 atoms): 20 to 59 s each on one H200.", "rough r²SCAN relaxations of a search, in our DFT code (167 atoms): 336 s on 4 vCPUs (AMD EPYC).", "the molecule O₂ in each method, in our DFT code (2 atoms): 46 s on one H200.", "r²SCAN force constants by finite differences, in our DFT code (168 atoms): 302 s on 8 vCPUs (AMD EPYC).", "single points in r²SCAN, HSE06, DD-PBE0, HISS, with the search for lower states, in our DFT code (168 atoms): 124 s on one H200.", "single points in HSE06, with the search for lower states, in our DFT code (168 atoms): 42 s on one H100."]}